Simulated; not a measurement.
{"formula": "BiBeF5", "space_group": "C2/c", "property": "orbital make-up of the electronic states", "method": {"name": "r²SCAN, with Löwdin's projections of the states", "program": "our DFT code", "known_error": "In our tests on 61 crystals, our DFT code and VASP agreed within 0.05 eV on a centre and 1 point on a share nine times in ten, but another choice of orbitals often changes a share by 10 to 60% of itself, and typically moves a centre by 0.1 eV, or by 0.3 for an early metal's d and 0.7 for a metal's p."}, "notes": ["Our DFT code projects the states on free atoms' orbitals, made orthogonal by Löwdin's method, and our own script averages over energy, so counts and shares are approximate.", "A shell's centre is the mean energy of the middle 80% of its filled states, over all its element's atoms, and its marks are the means around their 10% and 90% points. Its count includes its share of the bonds, so a formally empty shell has one too.", "What a shell has below the lowest energy that is counted, as in the 2s bands of N, O and F, is left out, so its count can be short.", "Energies are from the valence-band top, and states are counted down to −12 eV, or −17 for Bi 6s. A shell may have gaps between its marks, so its centre is a mean and needn't be a level. Weight in a distant band can pull a mark far out, and the centre too.", "The shares of the highest filled and the lowest empty state are means over any states that are degenerate with them. Those within 0.3 eV can differ, since a flatter band nearby can outweigh that state.", "The rest of the states lies in shells that aren't named, such as most elements' outer s, or in no orbital, as between the atoms.", "These states are calculated without spin–orbit coupling, which would split Bi 6p.", "The remaining notes are on the crystal's structure and ground state.", "Without spin–orbit coupling, the gap in r²SCAN of a compound of Pb, Bi or Po can be far wider than the real one, as it is in PbTe and Bi₂Te₃.", "With spin–orbit coupling a gap in r²SCAN is usually too narrow, so it needn't be nearer the real one than the gap without."], "values": {"filled_shells": {"Bi 6s": {"electrons_per_atom": 1.9, "centre_eV": -7.26, "lower_mark_eV": -9.6, "upper_mark_eV": -0.6}, "Bi 6p": {"electrons_per_atom": 0.9, "centre_eV": -4.55, "lower_mark_eV": -5.5, "upper_mark_eV": -2.8}, "F 2p": {"electrons_per_atom": 5.6, "centre_eV": -3.07, "lower_mark_eV": -5.1, "upper_mark_eV": -1.9}}, "shares_within_0.3_eV_of_the_valence_band_top_percent": {"F 2p": 68, "Bi 6s": 28, "Bi 6p": 1, "the rest": 3}, "shares_within_0.3_eV_of_the_conduction_band_bottom_percent": {"Bi 6p": 82, "F 2p": 7, "the rest": 11}, "shares_of_the_highest_filled_state_percent": {"F 2p": 70, "Bi 6s": 28, "the rest": 2}, "shares_of_the_lowest_empty_state_percent": {"Bi 6p": 82, "F 2p": 5, "the rest": 12}}, "structure": {"cell": {"a": 8.34, "b": 7.389, "c": 8.183, "beta": 117.33}, "sites": [["Bi", "4c", 0.25, 0.25, 0], ["Be", "4e", 0, 0.1551, 0.25], ["F", "4e", 0, 0.6573, 0.25], ["F", "8f", 0.1044, 0.2738, 0.1752], ["F", "8f", 0.1358, 0.0331, 0.4091]], "relaxed_in": "r²SCAN", "starting_structure": "a calculated one from the Alexandria database"}, "ground_state": {"method": "r²SCAN", "program": "our DFT code", "energy_above_hull_meV_per_atom": 83, "magnetic_order": "none"}, "run_times": {"this_property": ["Our DFT code, r²SCAN single point with density of states (14 atoms, 5×5×5 k-mesh, 11×11×11 k-mesh for the density of states): 35 s on 16 vCPUs (Intel Xeon)."]}}